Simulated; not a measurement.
{"formula": "CaCd2P2", "space_group": "P-3m1", "property": "surface energy and band edges", "of": {"face": "(1 0 -1 0)", "termination": "half a plane of Ca, with CdP at 1.24 Å beneath it as cut"}, "method": {"name": "r²SCAN on a slab, with HSE06 for the band edges that are marked so", "program": "dft", "known_error": "In our tests on ten faces, ionisation energies were on average 0.4 eV off in HSE06 and 0.8 in r²SCAN, and up to 1.1 and 1.7 too low (MgO), and seven faces' affinities 0.3 and 0.4 eV off on average, and up to 0.9 and 1.2; the surface energy is untested."}, "notes": ["The band edges are the crystal's own, and leave out the face's states in the gap.", "The cut leaves half of one plane on each side, and a face that ends in a whole plane can have very different values.", "The slab is bare and stoichiometric. A learned potential (PET-OMat) chose its cut and starting positions, from which r²SCAN relaxed it, with its middle held. A reconstruction may have been missed.", "The remaining notes are on the crystal's structure and ground state.", "The gap in r²SCAN is typically 20 to 30% too narrow, by our tests."], "caution": "Some of these results are doubtful; see the notes after them.", "values": {"surface_energy_J_per_m2": 0.79, "ionisation_energy_eV": 3.28, "electron_affinity_eV": 1.95, "ionisation_energy_hse06_eV": 3.45, "electron_affinity_hse06_eV": 1.85, "gap_at_face_eV": 1.18, "empty_surface_states_below_conduction_bottom_eV": 0.16, "tensile_surface_stress_averaged_over_directions_N_per_m": -0.3, "outer_atoms_move_out_from_slab_middle_A": {"Ca": -0.38}}, "structure": {"cell": {"a": 4.288, "c": 7.043}, "sites": [["Ca", "1a", 0, 0, 0], ["Cd", "2d", "1/3", "2/3", 0.3617], ["P", "2d", "1/3", "2/3", 0.7592]], "relaxed_in": "r²SCAN", "starting_structure": "a measured one from the Crystallography Open Database", "slab": {"atoms": 60, "thickness_A": 22.3, "surface_cell": {"a": 7.04, "b": 8.58, "gamma": 90.0}}}, "ground_state": {"method": "r²SCAN", "program": "dft", "energy_above_hull_meV_per_atom": 0, "magnetic_order": "none"}, "notes_on_the_results": {"notes": ["Relaxing forms new Cd–P bonds of 2.77 Å in place of severed ones.", "It moves Cd atoms by up to 1.4 Å, so the values are of a face that has rearranged, and may no longer end as it was cut.", "The cut breaks 9.9 Ca–P (3.00 Å) and 6.6 Cd–P (2.62 Å) bonds per nm², besides 3.3 Cd–Cd (3.15 Å) contacts, for the two new faces together."]}, "run_times": {"this_property": ["The learned potential PET-OMat, first guess at the structure, which DFT may not use (5 atoms): 12 s on 4 vCPUs (AMD EPYC).", "The learned potential PET-OMat, screening and relaxations of candidate slabs, 3 runs (at most 128 atoms): from 37 s (1 face) to 4.4 min (12 faces) on 16 vCPUs (AMD EPYC), summing to 6.7 min.", "r²SCAN relaxation in a fixed cell, 2 runs (16 k-points, cell with vacuum): 6 s (15 atoms, 2 steps) and 12 s (10 atoms, 4 steps) on 4 vCPUs.", "r²SCAN relaxation in a fixed cell, 4 runs (cell with vacuum): from 17 s (25 atoms, 8 k-points, 4 steps) to 36 s (60 atoms, 6 k-points, 4 steps) on 16 vCPUs (AMD EPYC), summing to 99 s.", "r²SCAN single point, 8 runs: from 4 s (10 atoms, 25 k-points, cell with vacuum) to 37 s (40 atoms, 4 k-points, cell with vacuum) on 4 vCPUs, summing to 97 s.", "r²SCAN single point, 4 runs (cell with vacuum): from 12 s (25 atoms, 15 k-points) to 23 s (60 atoms, 9 k-points) on 16 vCPUs (AMD EPYC), summing to 72 s.", "r²SCAN single point with band energies, 3 runs: from 3 s (5 atoms, 75 k-points, bands at 1 k-point) to 10 s (15 atoms, 25 k-points, bands at 16 k-points, cell with vacuum) on 4 vCPUs, summing to 20 s.", "r²SCAN single point with band energies, 2 runs (cell with vacuum): 56 s (60 atoms, 9 k-points, bands at 16 k-points) and 66 s (35 atoms, 15 k-points, bands at 35 k-points) on 16 vCPUs (AMD EPYC).", "HSE06 single point with band energies (5 atoms, 196 k-points, bands at 1 k-point): 24 s on 16 vCPUs (AMD EPYC).", "HSE06 single point, 3 runs (cell with vacuum): from 9 s (10 atoms, 9 k-points) to 67 s (40 atoms, 4 k-points) on 16 vCPUs (AMD EPYC), summing to 1.7 min.", "Together these used 3.8 vCPU-hours.", "These runs were for 3 cuts of its faces together."]}}